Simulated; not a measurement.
{"formula": "Ti3Ni2Pt2As4", "space_group": "Pm", "property": "relaxed structure and formation energy", "method": {"name": "r²SCAN", "program": "dft", "known_error": "On compounds other than oxides and halides in our tests, it missed measured formation enthalpies by 0.06 eV per atom and volumes by 1.6% on average. Its competing phases and elements may have used any of our builds. Put on one zero, their energies agreed within 0.13 meV per atom in nine of ten, but about one magnetic run in fifty ended in another state."}, "notes": ["A learned potential took the relaxation's first steps, and DFT finished it. No distortion of lower symmetry was looked for, except any that an order of spins or orbitals brings, so the crystal may be unstable against one.", "The values with spin–orbit coupling rest on a further run, with no atom moved. All the others leave it out.", "The hull is built from a list of measured and predicted phases of these elements, in the same method. Most of those were relaxed by a learned potential and then loosely by DFT, which in a few left the potential's cell as it was.", "In our tests the cohesive energies of 22 transition metals missed by 0.4 eV per atom on average, and a compound carries its elements' errors in proportion.", "A label such as Ti1 counts that element's sites, in the structure's order.", "Our list of phases has no other structure of this formula, so none was compared."], "caution": "Some of these results are doubtful; see the notes after them.", "structure": {"cell": {"a": 6.305, "b": 3.757, "c": 7.259, "beta": 90.24}, "sites": [["Ti", "1a", 0, 0, 0], ["Ti", "1a", 0.4861, 0, 0.1292], ["Ti", "1b", 0.5649, 0.5, 0.5004], ["Ni", "1a", 0.4036, 0, 0.7625], ["Ni", "1b", 0.6449, 0.5, 0.8685], ["Pt", "1a", 0.873, 0, 0.3877], ["Pt", "1b", 0.1928, 0.5, 0.2488], ["As", "1a", 0.2739, 0, 0.4649], ["As", "1a", 0.783, 0, 0.7121], ["As", "1b", 0.2666, 0.5, 0.9056], ["As", "1b", 0.7695, 0.5, 0.1697]], "relaxed_in": "r²SCAN", "before_relaxation": {"source": "a calculated one from the Open Quantum Materials Database", "space_group": "Pm", "cell": {"a": 6.303, "b": 3.782, "c": 7.326, "beta": 90.29}, "sites": [["Ti", "1a", 0, 0, 0], ["Ti", "1a", 0.4861, 0, 0.1266], ["Ti", "1b", 0.5662, 0.5, 0.4989], ["Ni", "1a", 0.4051, 0, 0.7599], ["Ni", "1b", 0.65, 0.5, 0.8674], ["Pt", "1a", 0.8759, 0, 0.3854], ["Pt", "1b", 0.1916, 0.5, 0.2468], ["As", "1a", 0.2775, 0, 0.461], ["As", "1a", 0.7882, 0, 0.7093], ["As", "1b", 0.266, 0.5, 0.9033], ["As", "1b", 0.7692, 0.5, 0.1699]]}}, "values": {"formation_energy_eV_per_atom": -0.754, "energy_above_hull_meV_per_atom": 67, "cohesive_energy_eV_per_atom": 4.95, "band_gap_eV": 0.0, "states_at_fermi_level_per_eV_per_atom": 0.26, "unenhanced_sommerfeld_coefficient_mJ_per_K2_per_mol_of_atoms": 0.61, "density_g_per_cm3": 9.18, "volume_Å3_per_atom": 15.63, "magnetic_order": "none", "formation_energy_with_spin_orbit_eV_per_atom": -0.744, "band_gap_with_spin_orbit_eV": 0.0, "states_at_fermi_level_with_spin_orbit_per_eV_per_atom": 0.26, "dimensions_of_bonding": 3, "is_polar": true, "nearest_neighbours_Å": {"Ni–As": 2.31, "Pt–As": 2.42, "Ti–As": 2.49}, "neighbours": {"Ti1": "5 As (1 at 2.49, 2 at 2.61 and 2 at 2.68 Å), 3 Pt (2 at 2.87 and 1 at 2.93 Å), 3 Ni (2 at 3.07 and 1 at 3.08 Å) and 2 Ti at 3.20 and 3.38 Å", "Ti2": "5 As (2 at 2.61, 1 at 2.78 and 2 at 2.84 Å), 3 Ni (1 at 2.71 and 2 at 2.85 Å), 3 Pt (2 at 2.78 and 1 at 3.07 Å) and 4 Ti (1 at 3.20, 2 at 3.32 and 1 at 3.38 Å) [1 more As at 3.57 Å]", "Ti3": "5 As (2 at 2.64, 1 at 2.73 and 2 at 2.79 Å), 3 Ni (1 at 2.72 and 2 at 2.86 Å), 3 Pt (2 at 2.83 and 1 at 2.97 Å) and 2 Ti at 3.32 Å [1 more As at 3.50 Å]", "Ni1": "4 As (1 at 2.31, 2 at 2.32 and 1 at 2.42 Å), 2 Ni at 2.53 Å and 4 Ti (1 at 2.71, 2 at 2.86 and 1 at 3.08 Å) [NiAs₄ tetrahedron, angles 102 to 116°]", "Ni2": "4 As (1 at 2.32, 2 at 2.36 and 1 at 2.40 Å), 2 Ni at 2.53 Å and 5 Ti (1 at 2.72, 2 at 2.85 and 2 at 3.07 Å) [NiAs₄ tetrahedron, angles 103 to 115°]", "Pt1": "4 As (1 at 2.42, 2 at 2.54 and 1 at 2.59 Å), 4 Ti (2 at 2.83, 1 at 2.93 and 1 at 3.07 Å) and 2 Pt at 2.94 Å", "Pt2": "4 As (2 at 2.50, 1 at 2.54 and 1 at 2.73 Å), 5 Ti (2 at 2.78, 2 at 2.87 and 1 at 2.97 Å) and 2 Pt at 2.94 Å", "As1": "1 Ni at 2.31 Å, 3 Pt (2 at 2.50 and 1 at 2.59 Å) and 3 Ti (2 at 2.64 and 1 at 2.78 Å)", "As2": "3 Ni (2 at 2.36 and 1 at 2.42 Å), 1 Pt at 2.42 Å and 3 Ti (1 at 2.49 and 2 at 2.79 Å)", "As3": "3 Ni (2 at 2.32 and 1 at 2.40 Å), 1 Pt at 2.54 Å and 4 Ti (2 at 2.61 and 2 at 2.84 Å)", "As4": "1 Ni at 2.32 Å, 3 Pt (2 at 2.54 and 1 at 2.73 Å) and 5 Ti (2 at 2.61, 2 at 2.68 and 1 at 2.73 Å)"}, "shortest_distances_of_other_pairs_Å": {"Ni–Pt": 3.98}, "lowest_mixture_of_other_formulas": [{"formula": "Ti3Ni4As4", "space_group": "Pm", "share_of_atoms": 0.5, "formation_energy_eV_per_atom": -0.76, "structure_is_from": "OQMD"}, {"formula": "TiAs", "space_group": "P6_3/mmc", "share_of_atoms": 0.182, "formation_energy_eV_per_atom": -1.06, "structure_is_from": "the Materials Project"}, {"formula": "TiPt3", "space_group": "P6_3/mmc", "share_of_atoms": 0.182, "formation_energy_eV_per_atom": -0.919, "structure_is_from": "the Materials Project"}, {"formula": "PtAs2", "space_group": "Pa-3", "share_of_atoms": 0.136, "formation_energy_eV_per_atom": -0.592, "structure_is_from": "the Materials Project"}], "energy_above_that_mixture_meV_per_atom": 67}, "notes_on_the_results": {"notes": ["The states at the Fermi level are averaged over about 0.1 eV. Its bands overlap so little that this average may be what gives it most of them, so they and the Sommerfeld coefficient are only rough.", "Through its 5 As, Ti1 shares edges with 4 Ti, 3 Ni and 3 Pt, and corners with 8 Ti (Ti–As–Ti 130 to 146°), 5 Ni and 3 Pt. Through its 5 As, Ti2 shares edges with 6 Ti, 3 Ni and 3 Pt, and corners with 4 Ti (Ti–As–Ti 130 to 146°), 3 Ni and 5 Pt. Through its 5 As, Ti3 shares edges with 4 Ti, 3 Ni and 3 Pt, and corners with 4 Ti (Ti–As–Ti 132 to 137°), 3 Ni and 5 Pt. Through its 4 As, Ni1 shares edges with 4 Ti and 2 Ni, and corners with 6 Ti, 2 Ni (Ni–As–Ni 108°) and 6 Pt. Through its 4 As, Ni2 shares edges with 5 Ti and 2 Ni, and corners with 5 Ti, 2 Ni (Ni–As–Ni 105°) and 6 Pt. Through its 4 As, Pt1 shares edges with 4 Ti and 2 Pt, and corners with 8 Ti, 6 Ni and 2 Pt (Pt–As–Pt 95°). Through its 4 As, Pt2 shares edges with 5 Ti and 2 Pt, and corners with 5 Ti, 6 Ni and 2 Pt (Pt–As–Pt 97°).", "The formation energy is relative to ω-Ti (lower in r²SCAN than its usual form), ferromagnetic fcc Ni, fcc Pt and black As (not its usual form).", "No lower state came from starting with parallel spins.", "It has no gap, as the valence and conduction bands overlap, by at least 0.08 eV.", "With spin–orbit coupling it has no gap, as the valence and conduction bands overlap by at least 0.06 eV. Without it there is none, as they overlap by at least 0.08 eV. The two overlaps come from different k-points, so a change in them needn't all be the coupling's."]}, "run_times": {"relaxation_and_ground_state": ["The learned potential PET-OMat, first guess at the structure, which DFT may not use (11 atoms): 11 s on 4 vCPUs (AMD EPYC).", "r²SCAN single point, 2 runs (11 atoms): 23 s (192 k-points, light settings) and 25 s (48 k-points, spin-polarised) on 4 vCPUs (AMD EPYC).", "r²SCAN single point, 3 runs (11 atoms): from 14 s (192 k-points, spin-polarised, light settings) to 17 s (512 k-points) on 16 vCPUs (AMD EPYC), summing to 47 s.", "r²SCAN relaxation (11 atoms, 216 k-points, 6 steps): 21 s on 16 vCPUs (AMD EPYC).", "r²SCAN single point with band energies, 3 runs (11 atoms, 270 k-points): from 11 s (bands at 44 k-points) to 65 s (bands at 1,167 k-points) on 16 vCPUs (AMD EPYC), summing to 99 s.", "r²SCAN single point with band energies (11 atoms, 270 k-points, bands at 15 k-points): 39 s on 4 vCPUs (AMD EPYC).", "r²SCAN single point with density of states (11 atoms, 96 k-points, 768-point k-mesh for the density of states): 17 s on 16 vCPUs (AMD EPYC).", "r²SCAN+SOC single point with density of states (11 atoms, 96 k-points, 768-point k-mesh for the density of states): 71 s on 16 vCPUs (AMD EPYC).", "r²SCAN+SOC single point with band energies (11 atoms, 96 k-points, bands at 16 k-points): 21 s on 16 vCPUs (AMD EPYC).", "Together these used 80 vCPU-minutes."]}}